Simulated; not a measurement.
{"formula": "Rb4YPu3O12", "space_group": "Immm", "property": "Bader charges", "method": {"name": "r²SCAN+U (U = 1 eV on Pu), with Bader's analysis of the density", "program": "our DFT code", "known_error": "In our tests on over 100 crystals, our DFT code's and VASP's mean charges of an element differed by 0.01 e in the median, and by about 0.3 e at most, in perchlorates, where our DFT code's match a calculation with all the electrons."}, "notes": ["Sites are numbered by element in the order of the structure's list, and are given only where an element's atoms differ by 0.05 e or more.", "A Bader charge is not an oxidation state: in a salt it's usually smaller, and in an alloy it also counts how the atoms share the space.", "Our own script averages the atoms' charges, and gives any maximum of the density on a bond between two like atoms of a non-metal or metalloid to those atoms.", "The values leave out spin–orbit coupling.", "The remaining notes are on the crystal's structure and ground state.", "With spin–orbit coupling a gap in r²SCAN+U is usually too narrow, so it needn't be nearer the real one than the gap without.", "r²SCAN+U can choose the wrong magnetic order, or give one to a crystal that really has none.", "With a U, an order of the f orbitals can distort a crystal far more than it really does."], "caution": "The crystal's structure or ground state is in some doubt; see the notes after the results.", "structure": {"cell": {"a": 8.601, "b": 8.604, "c": 8.611}, "sites": [["Rb", "8k", 0.25, 0.25, 0.25], ["Y", "2a", 0, 0, 0], ["Pu", "2b", 0, 0.5, 0.5], ["Pu", "2c", 0.5, 0.5, 0], ["Pu", "2d", 0.5, 0, 0.5], ["O", "4e", 0.2639, 0, 0], ["O", "4f", 0.2632, 0.5, 0], ["O", "4g", 0, 0.2669, 0], ["O", "4h", 0, 0.2552, 0.5], ["O", "4i", 0, 0, 0.2676], ["O", "4j", 0.5, 0, 0.2709]], "relaxed_in": "r²SCAN+U (U = 1 eV on Pu)", "starting_structure": "a calculated one from the Alexandria database"}, "values": {"mean_charges_e": {"Rb": 0.84, "Y": 2.27, "Pu": 2.65, "O": -1.13}, "charges_of_unlike_sites_e": {"Pu1": 2.57, "Pu2": 2.69, "Pu3": 2.69, "O1": -1.19, "O2": -1.1, "O3": -1.14, "O4": -1.15, "O5": -1.13, "O6": -1.08}, "mean_basin_volumes_Å3": {"Rb": 22.1, "Y": 12.9, "Pu": 14.2, "O": 14.6}}, "ground_state": {"method": "r²SCAN+U", "program": "our DFT code", "energy_above_hull_meV_per_atom": 45, "magnetic_order": "antiferromagnetic"}, "notes_on_the_results": {"notes": ["The remaining notes are on the crystal's structure and ground state.", "The crystal's relaxation began in space group Im-3m with 20 atoms in the primitive cell, and didn't keep that symmetry.", "The ground state's moments on plutonium are the spins alone, without the orbital moments that spin–orbit coupling brings. The real moments on plutonium, and their order, may be quite different, or they may vanish.", "The ground state's band edges weren't searched for again with spin–orbit coupling, so its gap with that may be too wide."]}, "run_times": {"this_property": ["Our DFT code, r²SCAN+U single point with Bader charges (40 atoms, 75 k-points, spin-polarised): 9.6 min on 16 vCPUs (Intel Xeon)."]}}